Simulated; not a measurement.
{"formula": "V6GaSi", "space_group": "Pm-3", "property": "plasma frequency and Fermi velocity", "method": {"name": "r²SCAN", "program": "The DFT code and BoltzTraP2 26.3.1", "known_error": "In our tests on 28 metals, its plasma frequencies missed the measured ones by 13% in the median and were mostly too high, most of all in the magnets Fe and FeSn, at 1.7 and 2.6 times the measured."}, "notes": ["BoltzTraP2 interpolated the bands from 121 irreducible k-points. The sums over the Fermi surface are at 300 K, without spin–orbit coupling. The plasma frequency is Drude's, unscreened. All electrons are taken to have one mean free path λ, which isn't calculated. Correlations that make electrons heavier are left out.", "These are the figures of the magnetic order that is given, and can change much with that order."], "caution": "The crystal's structure or ground state is in some doubt; see the notes after the results.", "values": {"plasma_frequency_eV": 3.42, "rms_fermi_velocity_1e5_m_per_s": 2.51, "resistivity_times_mean_free_path_1e-16_ohm_m2": 11.4, "spin_polarisation_of_current_percent": -19}, "structure": {"cell": {"a": 4.716}, "sites": [["V", "6f", 0.2567, 0, 0.5], ["Ga", "1a", 0, 0, 0], ["Si", "1b", 0.5, 0.5, 0.5]], "relaxed_in": "r²SCAN", "starting_structure": "a calculated one from the Materials Project"}, "ground_state": {"method": "r²SCAN", "program": "dft", "energy_above_hull_meV_per_atom": 27, "magnetic_order": "ferromagnetic"}, "notes_on_the_results": {"notes": ["The mean plasma frequency is 2.18 eV for the majority spin and 2.64 eV for the minority spin, which add in squares. In these sums the two spins have 0.27 and 0.66 states per eV and atom, with root-mean-square velocities of 2.95 and 2.31 × 10⁵ m/s. With one relaxation time, the current's spin polarisation is 19%, in favour of the minority spin.", "The remaining notes are on the crystal's structure and ground state.", "DFT often gives a metal weak moments that the real one lacks, so this one's may not be real."]}, "run_times": {"this_property": ["r²SCAN single point with band energies (8 atoms, 864 k-points, bands at 48 k-points, spin-polarised): 16 s on 4 vCPUs (AMD EPYC).", "r²SCAN single point with band energies, 2 runs (8 atoms, 864 k-points, spin-polarised): 9 s (bands at 121 k-points) and 17 s (bands at 320 k-points) on 16 vCPUs (AMD EPYC).", "BoltzTraP2, band interpolation and Boltzmann transport, 2 runs (8 atoms, 17 bands): 7 s (121 irreducible k-points) and 8 s (48 irreducible k-points) on 4 vCPUs (AMD EPYC).", "Together these used 9.0 vCPU-minutes."]}}